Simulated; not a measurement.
{"formula": "CuScO2", "space_group": "R-3m", "property": "band gap's change with temperature", "method": {"name": "the non-adiabatic theory of Allen, Heine and Cardona, with r²SCAN's electrons and harmonic phonons from displaced atoms in a supercell", "program": "VASP 6.6.1, with our DFT code for the Born charges, the electronic permittivity and the expansion's effect on the gap; UPET 0.3.1 for the learned potentials; phonopy 4.13.0 to test the phonons; and our own scripts for the force constants, the longest polar waves, Fröhlich's estimate and the expansion", "known_error": "In our tests on tetrahedral group IV, III–V and II–VI semiconductors, 12 slopes near 300 K were typically 12% off measurement, mostly too gentle, and 15 zero-point shifts 40% off (most against the values in Miglio et al., arXiv:2011.12765), mostly too large in size, but other crystals may err far more: in LiH the method missed nearly all of the gap's measured fall from 0 to 300 K."}, "notes": ["Each shift, and each change of the cell, is from the static crystal, whose atoms are at rest. A band edge's shift is positive upward in energy. The edges' wave vectors are the ground state's, and a real or warm crystal may order its valleys otherwise. Excitons, spin–orbit coupling and the phonons' anharmonicity are left out.", "The thermal expansion is by the quasi-harmonic approximation to first order, in the learned potential PET-MAD, on a structure that the potential relaxed and DFT didn't. Its strains are put on the cell that is given, and DFT gives their effect on the gap.", "Such potentials' expansions are typically 10 to 20% off measurement, and sometimes far more, and they often err on which axis expands more.", "The phonons were calculated in one supercell, of 108 atoms and with one wave vector for its electrons, and interpolated to a mesh of 32×32×32, with a correction for longer polar waves.", "A broadening of the levels by 20 meV leaves the polar phonons' part of the slope unsure by about 20%, and usually too steep.", "The real gap of some compounds of Cu widens with warming. If this is such a crystal, even the slope's sign may be wrong. After our tests, and with our DFT code, this method gave PbTe +0.03 meV/K in all and −0.08 at a fixed lattice, against a measured +0.3 to +0.5 (quoted in arXiv:1809.02643).", "Fröhlich's binding, αħω, is what the field of the polar phonons alone would give a carrier at its band edge, and is only for comparison. Its mass is the square of the mean of √m over directions and over the edge's bands, a polar phonon's energy from the edge.", "A band edge's k is in the reciprocal vectors of the cell that is given.", "The remaining notes are on the crystal's structure and ground state.", "r²SCAN binds monovalent Cu in oxides too weakly against divalent Cu and the metal, by about 0.1 eV for each Cu atom in our test against measurement. So it makes Cu₂O unstable against CuO and Cu, though the real one is stable.", "r²SCAN puts Cu's and Ag's filled d levels too high, so such a compound's gap is typically 0.8 to 1.5 eV too narrow, and can close."], "caution": "Some of these results are doubtful; see the notes after them.", "structure": {"cell": {"a": 3.216, "c": 17.031}, "sites": [["Cu", "3a", 0, 0, 0], ["Sc", "3b", 0, 0, 0.5], ["O", "6c", 0, 0, 0.107]], "relaxed_in": "r²SCAN", "starting_structure": "a measured one from the Crystallography Open Database"}, "values": {"slope_at_300_K_meV_per_K": null, "zero_point_shift_meV": null, "shift_at_300_K_meV": null, "change_from_0_to_300_K_meV": null, "band_gap_at_300_K_in_r²SCAN_eV": null, "by_vibrations_at_a_fixed_lattice": {"slope_at_300_K_meV_per_K": -0.28, "zero_point_shift_meV": -231, "shift_at_300_K_meV": -274}, "valence_edge_at_a_fixed_lattice": {"at": "the zone-boundary point k = (0.5, 0, 0.5)", "slope_at_300_K_meV_per_K": 0.05, "zero_point_shift_meV": 118, "shift_at_300_K_meV": 122}, "conduction_edge_at_a_fixed_lattice": {"at": "the zone-boundary point k = (0.5, 0, 0.5)", "slope_at_300_K_meV_per_K": -0.23, "zero_point_shift_meV": -113, "shift_at_300_K_meV": -153}, "frohlich_coupling": {"hole": 2.1, "electron": 1.2}, "frohlich_binding_meV": {"hole": 148, "electron": 85}, "frohlich_mass_m_e": {"hole": 2.5, "electron": 0.83}, "mean_electronic_permittivity": 5.5, "mean_static_permittivity": 11.9, "mean_polar_phonon_meV": 69, "mean_phonon_meV": 43, "rms_displacement_along_one_axis_pm": {"O": {"0 K": 5.2, "300 K": 7.7}, "Sc": {"0 K": 4.2, "300 K": 7.7}, "Cu": {"0 K": 5.2, "300 K": 12.3}}}, "ground_state": {"method": "r²SCAN", "program": "our DFT code", "energy_above_hull_meV_per_atom": 12, "band_gap_eV": 2.47, "magnetic_order": "none"}, "notes_on_the_results": {"notes": ["The crystal distorts, or has imaginary modes at rest or under a slight strain, in the learned potential PET-OMAD, which relaxes the structure in place of DFT.", "The expansion changes the volume by +0.67% at 0 K and +0.78% at 300 K, by which temperature it has changed a by +0.29% and c by +0.20%.", "That would move the gap by +1 meV at 0 K and +2 meV at 300 K, with a slope of +0.006 meV/K.", "A check by a second learned potential gave no usable result.", "With that expansion the gap's shifts at 0 and 300 K would be −230 and −272 meV, with a slope of −0.273 meV/K. Those totals are too unsure to be among the values, and the shifts at a fixed lattice aren't those of a real crystal.", "Halving that mesh moves the shifts at 0 and 300 K by 4 and 6 meV, and the slope by 0.02 meV/K.", "In VASP's runs for the vibrations, the gap between the wave vectors of the ground state's edges is 2.51 eV before any shift."]}, "run_times": {"this_property": ["Our DFT code, r²SCAN single point, 5 runs (4 atoms): from 4 s (338 k-points) to 7 s (864 k-points) on 4 vCPUs, summing to 27 s.", "Our DFT code, r²SCAN DFPT permittivity and Born charges with their ground state (4 atoms, 338 k-points, 2,704-point k-mesh for the field's response in a reduced basis): 3.2 min on 16 vCPUs (Intel Xeon).", "The learned potential PET-OMAD, relaxation, and quasi-harmonic phonons in supercells (4-atom unit cell): 41 s on 4 vCPUs (Intel Xeon).", "The learned potential PET-MAD, relaxation, and quasi-harmonic phonons in supercells (4-atom unit cell): 46 s on 4 vCPUs (Intel Xeon).", "Our DFT code, r²SCAN single point with band energies, 6 runs (4 atoms, 196 k-points): from 3 s to 5 s (both of those: bands at 59 k-points) on 4 vCPUs, summing to 22 s.", "The learned potential PET-OMat, relaxation, and quasi-harmonic phonons in supercells (4-atom unit cell): 46 s on 4 vCPUs (Intel Xeon)."]}}